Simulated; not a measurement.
{"formula": "LiMnAlF6", "space_group": "P-31c", "property": "altermagnetism and spin splitting", "method": {"name": "r²SCAN+U (U = 1.7 eV on Mn)", "program": "dft", "known_error": "Its classing of a given order agreed with a second analysis for all 137 antiferromagnets in our tests, and r²SCAN overstated the largest splitting by 40% in the one metal that we set against photoemission (Yang et al., arXiv:2405.12575)."}, "notes": ["These values belong to the calculated collinear order, which may well not be the real one, and another order would have others.", "In the calculated order, spins are opposed in all of the Mn–Mn pairs at 4.55 Å and in none at 4.92 Å. The real crystal's pattern can be another.", "The remaining notes are on the crystal's structure and ground state.", "In our tests on five chlorides and bromides, the gap in r²SCAN with a U was up to 1.5 eV too narrow. We have tested no fluoride, whose gap may be several eV too narrow.", "r²SCAN+U can choose the wrong magnetic order, or give one to a crystal that really has none."], "caution": "Some of these results are doubtful; see the notes after them.", "values": {"is_altermagnet": true, "largest_spin_moment_within_a_sphere_μB": 4.32, "wave_type": "g", "mean_splitting_in_the_top_1_eV_of_filled_states_eV": 0.002, "mean_splitting_in_the_bottom_1_eV_of_empty_states_eV": 0.005, "largest_splitting_in_those_filled_states_eV": 0.008, "is_clearly_below_other_sorts_of_order": false, "best_other_order_less_best_altermagnet_meV_per_magnetic_atom": 0.2}, "structure": {"cell": {"a": 4.921, "c": 9.101}, "sites": [["Li", "2c", "1/3", "2/3", 0.25], ["Mn", "2b", 0, 0, 0], ["Al", "2d", "2/3", "1/3", 0.25], ["F", "12i", 0.0274, 0.366, 0.6379]], "relaxed_in": "r²SCAN+U (U = 1.7 eV on Mn)", "starting_structure": "a calculated one from the Alexandria database"}, "ground_state": {"method": "r²SCAN+U", "program": "dft", "energy_above_hull_meV_per_atom": 0, "magnetic_order": "antiferromagnetic", "kind_of_order_is_decided_in_this_method": false}, "notes_on_the_results": {"notes": ["It is an altermagnet, of g-wave type. No translation or inversion takes one spin's atoms to the other's, but a twofold rotation does. So the two spins' bands are split, with a sign that changes across four surfaces through Γ. Of the orders that were searched, the best that isn't an altermagnet lies within 0.5 meV per Mn of it, which is too close to rank. That compares the best order of each sort on the structure and k-points of the search's rougher runs, and so leaves out what each gains by relaxing. An order that alternates from cell to cell is no altermagnet. For each of the 3 distinct ways to double the cell, the one that is most like this order was also run, with no atom moved from this order's own relaxed structure. The lowest of those, which alternates across the (001) planes, lies within 0.5 meV per Mn of it, which is too close to rank. The energy that is given for the best other order counts the lowest of the doubled cells too.", "The splittings leave out spin–orbit coupling, and are between each band and the same band of the other spin at its k-point. A mean splitting is over a mesh of 1,009 k-points that is skewed to keep off the planes where symmetry allows no splitting. The largest splitting found in the top 1 eV of the filled states is 0.008 eV, between −0.01 and 0.00 eV from the valence top, at a point near k = (0.48, −0.13, 0.3). Bands are paired in order of energy, which understates a splitting where they cross. Here k is in the reciprocal axes of the conventional cell.", "The remaining notes are on the crystal's structure and ground state.", "The magnetic order is undecided, since the lowest states are too close to rank with confidence.", "The gap depends on the order: in r²SCAN+U and on the same k-points, another state, with a net moment of 5.0 μB per formula unit, has a gap that is 0.49 eV narrower."]}, "run_times": {"this_property": ["r²SCAN+U single point with band energies, 2 runs (18 atoms, 256 k-points, bands at 252 k-points, spin-polarised): 26 to 34 s each on 16 vCPUs (Intel Xeon).", "r²SCAN+U single point, 4 runs (spin-polarised): from 11 s (18 atoms, 144 k-points) to 66 s (36 atoms, 72 k-points) on 16 vCPUs (Intel Xeon), summing to 2.2 min.", "Together these used 51 vCPU-minutes."]}}